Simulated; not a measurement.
{"formula": "NiP2", "space_group": "C2/c", "property": "the gap in a hybrid whose share of exact exchange follows the crystal's screening", "method": {"name": "a dielectric-dependent hybrid, starting from the crystal as relaxed in r²SCAN", "program": "dft", "run_in": "DD-r²SCANH", "in_general": "DD-r²SCANH is r²SCAN with a share 1/ε∞ of exact exchange at every range. Elements beyond Ni bring spin–orbit coupling, except beside some lanthanides. Zero-point motion, narrowing wide gaps by up to 1 eV, is omitted. Allowing for both, over 39 solids (Riemelmoser et al., 2026, Nat. Commun. 17, 8323) its mean error was 0.1 eV for gaps under 4.5 eV and 0.4 above. HSE06 rivals it only below 2 eV. The DFT code gives the permittivity and the levels, and our own scripts find the band edges among them.", "caveats": ["This hybrid has no fitted number, but its authors chose r²SCAN as its base by agreement with measured band gaps, and this crystal may have been among those compared."]}, "notes": ["The DFT code calculated the crystal as relaxed in r²SCAN, with no atom moved, in the dielectric-dependent hybrid DD-r²SCANH, which here is r²SCAN with 4.6% exact exchange at every range."], "caution": "Some of these results are doubtful; see the notes after them.", "values": {"band_gap_by_DD-r²SCANH_in_eV": 0.77, "excess_of_the_least_direct_gap_over_the_band_gap_by_DD-r²SCANH_in_eV": 0.05, "electronic_permittivity_by_r²SCAN": 21.83}, "structure": {"cell": {"a": 6.472, "b": 5.574, "c": 5.596, "beta": 119.16}, "sites": [["Ni", "4c", 0.25, 0.25, 0], ["P", "8f", 0.1953, 0.115, 0.3332]], "relaxed_in": "r²SCAN", "starting_structure": "a measured one from the Crystallography Open Database"}, "notes_on_the_results": {"notes": ["That share is the inverse of the electronic permittivity, which by perturbation theory in r²SCAN is 21.8, the mean of the principal values 18.5, 18.9 and 28.1. One share is a rough description of screening that differs so much by direction.", "Band gap in DD-r²SCANH, without spin–orbit coupling: 0.77 eV, indirect, from a point near k = (0.45, 0.22, −0.44) to a point near k = (0.5, 0, −0.62). The least direct gap is 0.82 eV, at a point near k = (0.51, 0, −0.6). Here k is in the reciprocal axes of the conventional cell."]}, "run_times": {"this_calculation": ["r²SCAN DFPT permittivity and Born charges with their ground state (6 atoms, 441 k-points, 441-point k-mesh for the density and further k-points of its own for the field's response): 25 s on 16 vCPUs (AMD EPYC).", "r²SCAN-based global hybrid single point (6 atoms, 175 k-points): 23 s on 16 vCPUs (Intel Xeon).", "r²SCAN-based global hybrid single point with band energies (6 atoms, 175 k-points, bands at 10 k-points): 1.9 min on 16 vCPUs (Intel Xeon).", "Together these used 43 vCPU-minutes."]}}